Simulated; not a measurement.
{"what": "Decomposition of AlCl3 in the gas", "formula": "AlCl3", "about": "The first step by which one uncharged molecule falls into two, in the gas, which competes with atomic layer deposition. Routes of several steps, chains of radicals, reactions between molecules and those on surfaces weren't searched, and any of them can be far faster. The molecule is a precursor, a co-reactant or a possible by-product of a cycle that deposits a conductor, and may never have been made. Formulas show which atoms are joined, and no multiple bonds.", "method": {"program": "The DFT code, in Gaussian basis sets, with all electrons and scalar relativity (X2C), but for the values that are marked as in plane waves.", "search": "The learned potential OrbMol-v2 searched each species' shapes, conformers and spins. It also ranked the breaking of every bond outside a ring, and the usual eliminations, in which an atom or group moves through a ring of up to six to another that then leaves. It sought the saddles of up to six with low products. DFT followed the loss of each ligand from a metal, and what the potential found likeliest of the rest. Retro-ene steps, those that break two bonds of a ring, and most within one alkyl group weren't searched.", "structures": "The lowest few forms of each low spin, and the saddles, were relaxed in PBE0-D3(BJ), which also gave the harmonic vibrations. That used x2c-TZVPPall on C and H, and the energies' basis on other atoms.", "energies": "Single points on those structures, each with a search for lower electronic states, in x2c-TZVPPall (quadruple zeta from K on) with added diffuse functions, and with no counterpoise correction. Open shells are unrestricted, and so is a singlet where that lowers it. Each species has the spin that is lowest in ωB97M-V, which is the main method, and a saddle has the molecule's. ωB97M(2) is a double hybrid, which can fail badly for a partly filled d shell.", "CCSD(T)": "On restricted Hartree–Fock orbitals, in x2c-TZVPPall, plus MP2's change on going to x2c-QZVPPall with added diffuse functions. Hf to Hg instead have cc-pwCVTZ-PP and cc-pwCVQZ-PP, with core potentials. The valence is correlated, with any shells just under it. It isn't extrapolated to a complete basis.", "plane_waves": "Four functionals that are used on metals' surfaces are shown for comparison, and enter no rate. They are PAW single points on the same structures and spins, with 10 Å or more between periodic images, and cutoffs centred on 510 or 570 eV. RPBE has no dispersion, and optB88-vdW is close kin to rev-vdW-DF2, so their agreement shows little.", "thermal_terms": "An ideal gas of rigid rotors with unscaled harmonic vibrations, in one conformer. The entropy of modes under about 100 cm⁻¹ is damped by Grimme's formula. All the methods share these terms, and the spin–orbit shift.", "charges_and_bond_orders": "Intrinsic charges come from the DFT code's own form of intrinsic atomic orbitals, and bond orders are Wiberg–Mayer indices in similar orbitals.", "rates": "A channel with a saddle has transition-state theory's rate, with no tunnelling. One without is a rough ceiling, as no path was calculated: the equilibrium constant, times the rate at which its products would rejoin at every collision of hard spheres 5 Å across. That ceiling and kT/h cap every channel. A barrier to rejoining, a change of spin or the need to line up can make the real rate lower by powers of ten. Each is then slowed to 100 Pa of N2 by Lindemann and Hinshelwood's formula, with strong collisions and harmonic states. They're forward rates alone, and an error of 10 kJ/mol changes one 8-fold at 300 °C. The shared entropies' error can be tenfold too, and isn't in the spread."}, "check_against_measurements": "On 36 measured main-group bond enthalpies (nearly all to H, halogens or alkyls, and none of them to Ga or In), ωB97M-V is off by a mean of 10 kJ/mol (3.1%), and passes the marks that were set beforehand. On 19 measured enthalpies of splitting dimers (halides of Li, Na, K, Al, Ga, In, Sn and Fe, and Al2Me6), ωB97M-V is off by a mean of 5 kJ/mol (3.1%), and passes the marks that were set beforehand. Its cases on iron's chlorides hadn't all given a value. Those had too few cases like this molecule's fastest channel to check it. Against 5 measured rates of silanes' and aluminium alkyls' eliminations at high pressure, the rates were off by a mean factor of 18.1 in ωB97M-V, 19.8 in PBE0-D3(BJ) and 86.0 in r²SCAN-D4. As free-energy barriers, in ωB97M-V, 8 differences between them of over 0.2 eV (0.68 on average) were 29% off, and 100% had the right sign. So ωB97M-V missed our pass mark (tenfold, with differences under 50% off and 85% right in sign). No transition metal's rate was checked, nor the slowing at low pressure.", "searched": {"starts_of_the_molecule": 20, "channels_ranked_by_the_learned_potential": 2, "saddles_sought": 0, "saddles_that_it_found": 0}, "channels": [{"reaction": "AlCl3 → AlCl2 + Cl", "how": "a ligand leaves the metal", "products_less_the_molecule": {"enthalpy_at_298_K_kJ_per_mol": {"ωB97M-V": 487.8, "PBE0-D3(BJ)": 468.3, "r²SCAN-D4": 473.1, "ωB97M(2)": 479.1, "CCSD(T)": 479.2}, "agreement": "They agree on its sign, and span 20 kJ/mol, or 4% of ωB97M-V's.", "the_same_in_plane_waves": {"rev-vdW-DF2": 460.0, "r²SCAN+rVV10": 474.0, "optB88-vdW": 457.6, "RPBE": 439.5}, "spin–orbit_shift_within_those_kJ_per_mol (only degenerate radicals' and atoms' first-order lowering)": -3.7, "PBE0-D3(BJ)_entropy_at_298_K_and_1_bar_J_per_mol_K": 142}, "ceiling_on_the_forward_rate_at_300_°C": {"log10_per_s_in_100_Pa_of_N2": {"ωB97M-V": -30.4, "PBE0-D3(BJ)": -28.7, "r²SCAN-D4": -29.1, "ωB97M(2)": -29.6, "CCSD(T)": -29.6}, "in_ωB97M-V": {"at_high_pressure": {"log10_per_s": -27.2, "Arrhenius_energy_kJ_per_mol": 486, "log10_of_the_prefactor_per_s": 17.1}, "log10_of_the_share_of_10_Pa_of_this_reactant_that_this_step_alone_would_split_at_equilibrium": -16.5}}}], "oligomers": {"Al2Cl6 → 2 AlCl3": {"enthalpy_at_298_K_kJ_per_mol": {"ωB97M-V": 129.2, "PBE0-D3(BJ)": 134.5, "r²SCAN-D4": 129.8, "ωB97M(2)": 127.1, "CCSD(T)": 126.2}, "agreement": "They agree on its sign, and span 8 kJ/mol, or 6% of ωB97M-V's.", "the_same_in_plane_waves": {"rev-vdW-DF2": 116.6, "r²SCAN+rVV10": 133.7, "optB88-vdW": 120.0, "RPBE": 82.5}, "PBE0-D3(BJ)_entropy_at_298_K_and_1_bar_J_per_mol_K": 169}, "log10_of_the_share_of_formula_units_that_are_single_in_10_Pa": {"100 °C": {"ωB97M-V": -2.9, "PBE0-D3(BJ)": -3.2, "r²SCAN-D4": -2.9, "ωB97M(2)": -2.7, "CCSD(T)": -2.7}, "200 °C": {"ωB97M-V": -0.9, "PBE0-D3(BJ)": -1.2, "r²SCAN-D4": -0.9, "ωB97M(2)": -0.8, "CCSD(T)": -0.8}, "300 °C": {"ωB97M-V": 0.0, "PBE0-D3(BJ)": -0.1, "r²SCAN-D4": 0.0, "ωB97M(2)": 0.0, "CCSD(T)": 0.0}, "400 °C": {"ωB97M-V": 0.0, "PBE0-D3(BJ)": 0.0, "r²SCAN-D4": 0.0, "ωB97M(2)": 0.0, "CCSD(T)": 0.0}}}, "these_channels_together": {"conditions": "10 Pa of the vapour in 100 Pa of N2. In ωB97M-V at 300 °C the fastest is AlCl3 → AlCl2 + Cl, which has only a ceiling. Each channel is weighted by the share of the formula units that are in its reactant.", "fastest_of_them_at_300_°C": "the same in every method", "log10_of_the_ceiling_on_the_forward_rate_per_s": {"100 °C": {"ωB97M-V": -56.4, "PBE0-D3(BJ)": -54.1, "r²SCAN-D4": -54.4, "ωB97M(2)": -55.0, "CCSD(T)": -55.0}, "200 °C": {"ωB97M-V": -40.4, "PBE0-D3(BJ)": -38.6, "r²SCAN-D4": -38.8, "ωB97M(2)": -39.3, "CCSD(T)": -39.3}, "300 °C": {"ωB97M-V": -30.4, "PBE0-D3(BJ)": -28.8, "r²SCAN-D4": -29.1, "ωB97M(2)": -29.6, "CCSD(T)": -29.6}, "400 °C": {"ωB97M-V": -24.0, "PBE0-D3(BJ)": -22.6, "r²SCAN-D4": -23.0, "ωB97M(2)": -23.4, "CCSD(T)": -23.4}}, "spread_across_methods_in_powers_of_ten": {"100 °C": 2.3, "200 °C": 1.8, "300 °C": 1.6, "400 °C": 1.4}, "°C_at_which_the_ceiling_on_the_forward_rate_reaches_0.01_per_s": {"ωB97M-V": "over 800", "PBE0-D3(BJ)": "over 800", "r²SCAN-D4": "over 800", "ωB97M(2)": "over 800", "CCSD(T)": "over 800"}, "°C_at_which_AlCl3 → AlCl2 + Cl_alone_would_split_1%_of_10_Pa_of_its_reactant_at_equilibrium": {"ωB97M-V": "over 800", "PBE0-D3(BJ)": "over 800", "r²SCAN-D4": "over 800", "ωB97M(2)": "over 800", "CCSD(T)": "over 800"}}, "species": [{"species": "AlCl3", "spin_in_ωB97M-V": "singlet", "in_PBE0-D3(BJ)": {"ligands": [{"ligand": "Cl", "count": 3, "distances_Å": {"Al–Cl": [2.068]}, "summed_bond_order": 0.96, "intrinsic_charge_e": -0.35}], "centre's_charge_e": {"intrinsic": 1.05, "Bader": 2.4}, "dipole_moment_D": 0.0, "highest_filled_level_eV": -9.4, "orbital_gap_eV": 7.9, "zero_point_energy_kJ_per_mol": 12.7, "entropy_at_298_K_J_per_mol_K": 313, "atoms_Å": "Al 0.000 0.000 0.000; Cl 1.623 0.784 -1.014; Cl 0.115 -1.890 0.831; Cl -1.737 1.106 0.183"}}, {"species": "Al2Cl6", "spin_in_ωB97M-V": "singlet", "in_PBE0-D3(BJ)": {"ligands": [{"ligand": "Cl", "count": 4, "distances_Å": {"Al–Cl": [2.074]}, "summed_bond_order": 0.94, "intrinsic_charge_e": -0.35}, {"ligand": "Cl, bridging", "count": 2, "distances_Å": {"Al–Cl": [2.264, 2.264]}, "summed_bond_order": 1.08, "intrinsic_charge_e": -0.24}], "distances_from_the_first_centre_to_the_others_Å": [3.158], "first_centre's_charge_e": {"intrinsic": 0.95, "Bader": 2.42}, "atoms_Å": "Al 0.000 0.000 0.000; Cl -0.020 -1.894 -0.844; Cl 2.101 0.519 0.663; Cl -1.357 0.569 1.462; Al 2.167 2.080 -0.975; Cl 2.193 3.977 -0.136; Cl 0.064 1.565 -1.635; Cl 3.521 1.504 -2.438"}}, {"species": "AlCl2", "spin_in_ωB97M-V": "doublet", "in_PBE0-D3(BJ)": {"ligands": [{"ligand": "Cl", "count": 2, "distances_Å": {"Al–Cl": [2.101]}, "summed_bond_order": 1.0, "intrinsic_charge_e": -0.36}], "centre's_charge_e": {"intrinsic": 0.72, "Bader": 1.63}, "atoms_Å": "Al 0.000 0.000 0.000; Cl 0.982 0.994 1.569; Cl 0.280 -2.070 -0.223"}}, {"species": "Cl", "spin_in_ωB97M-V": "doublet"}], "relaxed_again_in_plane_waves": {"method": "From the same search, relaxed in rev-vdW-DF2 with the spin held, and with vibrations by finite differences. Its entropy is harmonic, at 1 bar, with softer modes raised to 50 cm⁻¹.", "species": [{"species": "AlCl3", "in_rev-vdW-DF2": {"spin": "singlet", "entropy_at_298_K_J_per_mol_K": 315, "wavenumbers_cm⁻¹_(imaginary_as_negative)": "140 140 192 369 601 602"}}, {"species": "Al2Cl6", "in_rev-vdW-DF2": {"spin": "singlet", "entropy_at_298_K_J_per_mol_K": 470, "wavenumbers_cm⁻¹_(imaginary_as_negative)": "15 61 90 108 113 125 133 158 163 208 268 304 320 410 467 507 595 602"}}]}, "notes_on_the_results": {"doubts": ["The splitting of Al2Cl6 isn't counted as decomposition. In ωB97M-V, 0.134% of the formula units in 10 Pa are single AlCl3 at 100 °C, and 99.8% at 400 °C. The total lacks their reactions with each other, and the oligomers' own channels."]}, "run_times": ["search over shapes, conformers and spins, with the learned potential OrbMol-v2, 3 runs (3 to 8 atoms): 10 to 30 s each on 4 vCPUs (AMD EPYC, Intel Xeon).", "rev-vdW-DF2 relaxations and vibrations in plane waves, in the DFT code, 2 runs (4 to 8 atoms): 302 to 1,025 s each on 8 vCPUs (AMD EPYC).", "single points in four functionals in plane waves, in the DFT code, 6 runs (1 to 8 atoms): 55 to 276 s each on 8 vCPUs (AMD EPYC).", "PBE0-D3(BJ) relaxations and vibrations, in the DFT code, 3 runs (1 to 4 atoms): 5 to 52 s each on 4 vCPUs (AMD EPYC).", "single points in four functionals, with PBE0's charges and bond orders, in the DFT code, 3 runs (1 to 4 atoms): 4 to 16 s each on 4 vCPUs (AMD EPYC).", "survey of the ways to fall apart, with the learned potential OrbMol-v2 (4 atoms): 19 s on 4 vCPUs (AMD EPYC).", "CCSD(T) in a triple-zeta basis, and MP2 in a quadruple-zeta one, in the DFT code (4 atoms): 9 s on 8 vCPUs (AMD EPYC).", "PBE0-D3(BJ) relaxations and vibrations, in the DFT code (8 atoms): 208 s on 8 vCPUs (AMD EPYC).", "single points in four functionals, with PBE0's charges and bond orders, in the DFT code (8 atoms): 42 s on 8 vCPUs (AMD EPYC).", "CCSD(T) in a triple-zeta basis, and MP2 in a quadruple-zeta one, in the DFT code (8 atoms): 60 s on 16 vCPUs (AMD EPYC).", "CCSD(T) in a triple-zeta basis, and MP2 in a quadruple-zeta one, in the DFT code, 2 runs (1 to 3 atoms): 3 to 10 s each on 4 vCPUs (AMD EPYC)."]}